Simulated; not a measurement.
{"formula": "TiS2", "space_group": "P-3m1", "property": "point defect", "of": {"defect": "interstitial H"}, "method": {"name": "HSE06 supercell at one k-point, with the atoms held where r²SCAN+rVV10 left them after a search in PBEsol, and corrected for its size", "program": "VASP 6.6.1, with our DFT code for the band gap and the permittivities, and pydefect 0.10.1 for the correction", "known_error": "Hydrogen's levels were 0.09 eV from measured ones on average in eight semiconductors."}, "notes": ["Charges from +1 to −1 were calculated, in a supercell of 54 atoms whose images lie 10.2 Å apart. There, at one mean-value k-point, away from Γ, VASP relaxed eleven defect structures with PBEsol, and then, with r²SCAN+rVV10, the best at each charge that the defect held. A relaxation stops, often at its first step in the second functional, once it is predicted to gain under 4 meV more in the first or 8 meV in the second, and that gain is counted. One that runs out of steps may have up to 50 meV left. The size correction (after Kumagai and Oba) uses a static permittivity of 9 to 163 by axis.", "Only the nearest neighbours are listed, so longer bonds may be left out.", "A shallow level's depth isn't the hybrid's own, since the model takes its mass and permittivity from the study in r²SCAN."], "caution": "Some of these results are doubtful; see the notes after them.", "structure": {"cell": {"a": 3.411, "c": 5.74}, "sites": [["Ti", "1a", 0, 0, 0], ["S", "2d", "1/3", "2/3", 0.2448]], "relaxed_in": "r²SCAN+rVV10", "starting_structure": "a measured one from the Crystallography Open Database"}, "values": {"host_band_gap_eV": 0.62, "stable_charges": [1, 0], "transition_levels": [{"charges": "+1/0", "above_valence_band_eV": 0.62, "below_conduction_band_eV": 0.0, "kind": "shallow donor"}]}, "ground_state": {"method": "r²SCAN+rVV10", "program": "our DFT code", "energy_above_hull_meV_per_atom": 0, "magnetic_order": "none"}, "notes_on_the_results": {"notes": ["VASP then ran HSE06 on two of the defect's structures and on the perfect cell, with the atoms held. Those are the states that were stable in r²SCAN or might become so, and the hybrid hasn't tested any other charge. The valence-band top is the perfect cell's highest level, moved by r²SCAN's step from its k-point to the true top, and the gap of 0.6 eV is HSE06's by our DFT code.", "As the Fermi level rises through the gap, the defect's charge goes from +1 to 0. (+1/0) is shallow: no deeper state of its electron was found, and a hydrogen-like model with a calculated band mass of 0.6 free-electron masses binds it by under 0.01 eV. No negative state was found to be stable in the gap.", "Counting from the valence-band top, the study from r²SCAN+rVV10's energies, in the same gap, has (+1/0) shallow, under 0.01 eV from the conduction-band bottom by a hydrogen-like model.", "At a charge of +1, it has 1 S at 1.36 Å.", "In HSE06 some of the charge is in a band at a charge of 0, so that state is left out.", "These further numbers aren't settled. A state at a charge of 0 isn't counted, since some of the charge is in a band. If it is counted, then by HSE06's own states, at +1 and 0, (+1/0) lies 0.13 eV inside the conduction band. The energy of so spread an electron depends on the cell. At its one k-point, the perfect crystal's lowest empty level lies 0.33 eV above the conduction-band bottom, and the electron gains up to 0.13 eV by exchange with itself.", "The remaining notes are on the crystal's structure and ground state.", "In r²SCAN+rVV10, a gap as narrow as this crystal's is often half the real one, or less."]}, "run_times": {"this_property": ["Our DFT code, r²SCAN single point, 2 runs (3 atoms): 4 s (196 k-points) and 5 s (847 k-points) on 4 vCPUs (AMD EPYC).", "Our DFT code, r²SCAN single point with band energies, 4 runs (3 atoms): from 4 s (450 k-points, bands at 6 k-points) to 6 s (450 k-points, bands at 232 k-points) on 4 vCPUs (AMD EPYC), summing to 20 s.", "Our DFT code, HSE06 single point with band energies (3 atoms, 288 k-points, bands at 3 k-points): 19 s on 16 vCPUs (AMD EPYC).", "Our DFT code, HSE06 single point (3 atoms, 288 k-points): 8 s on 16 vCPUs (AMD EPYC).", "Our DFT code, r²SCAN DFPT Γ-point phonons, permittivity and Born charges with their ground state (3 atoms, 847 k-points, 1,372-point k-mesh for the density and further k-points of its own for the field's response): 27 s on 16 vCPUs (AMD EPYC).", "pydefect, finite-size charge corrections, 13 runs: 2 to 4 s each on 4 vCPUs (AMD EPYC), summing to 39 s.", "Its runs, timed or not, include those on the perfect crystal, and the semilocal search for the defect's structures."]}}